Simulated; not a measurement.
{"formula": "Ni6SbTe2", "space_group": "I4mm", "property": "Mössbauer parameters", "of": {"nucleus": "121Sb"}, "method": {"name": "r²SCAN", "program": "dft", "known_error": "In our tests its isomer shifts missed 16 measured ones by 0.5 mm/s on average, and its quadrupole couplings missed 83 measured ones of various elements, three of them Sb's, by 10% in the median."}, "notes": ["The parameters are for atoms at rest. Velocities are for the γ ray of 37.13 keV. The coupling is eQVzz, for the ground level's tabulated quadrupole moment Q of −543 mb (Stone, IAEA, INDC(NDS)-0833, 2021).", "The isomer shift is against InSb, from the density at the nucleus by a straight line that is fitted to the measured shifts of 16 sites. In our tests that line put InSb itself at +0.47 mm/s, and not at zero. How well it ranks similar crystals hasn't been tested.", "Spin–orbit coupling is left out, which can move the gradients at and beside Sb and Te. In our tests it moved some heavy elements' by next to nothing, and Bi's in Bi₂Se₃ by over half."], "values": {"sites": {"Sb": {"isomer_shift_mm_per_s": 3.46, "quadrupole_coupling_mm_per_s": 1.03, "Vzz_1e21_V_per_m2": -2.34, "asymmetry": 0, "Vzz_axis": "along c"}}}, "structure": {"cell": {"a": 3.795, "c": 18.933}, "sites": [["Ni", "2a", 0, 0, 0], ["Ni", "2a", 0, 0, 0.3085], ["Ni", "4b", 0, 0.5, 0.0922], ["Ni", "4b", 0, 0.5, 0.4063], ["Sb", "2a", 0, 0, 0.4986], ["Te", "2a", 0, 0, 0.1762], ["Te", "2a", 0, 0, 0.8164]], "relaxed_in": "r²SCAN", "starting_structure": "a calculated one from the Materials Project"}, "ground_state": {"method": "r²SCAN", "program": "dft", "energy_above_hull_meV_per_atom": 36, "magnetic_order": "none"}, "notes_on_the_results": {"notes": ["By Löwdin's projections, Sb's valence shell holds 1.58 s and 3.70 p electrons, of which the p orbital along the axis of Vzz holds 1.24 electrons, and the two across it 1.23 each on average. These counts move charge from anions to cations, so they compare only between sites with like neighbours, and to about 0.03 electron. In our tests an imbalance of under 0.2 electron followed the gradient poorly. In a few test crystals an s electron was worth about −19 mm/s of shift, and a p electron +1."]}, "run_times": {"this_property": ["r²SCAN single point with electric field gradients (9 atoms, 2,700 k-points): 31 s on 16 vCPUs (AMD EPYC).", "r²SCAN single point with electric field gradients (9 atoms, 1,600 k-points): 70 s on 4 vCPUs (AMD EPYC).", "r²SCAN single point (9 atoms, 675 k-points): 44 s on 4 vCPUs (AMD EPYC).", "Together these used 16 vCPU-minutes."]}}